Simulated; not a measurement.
{"step": "Mo((CH3)3CN)2* → Mo(CH3C(CH2)(CH3)N)((CH3)3CN)* + H*", "face": "hexagonal MoSi₂(10-11)", "about": "Part of a network of reactions for the thermal atomic layer deposition of MoSi2 on itself. The slab was cut from the crystal at rev-vdW-DF2's lattice (a = 4.612, c = 6.600 Å), and is 6.8 Å thick, with its lowest 45% of atoms held and Si outermost. In rev-vdW-DF2 it had the lowest surface energy, by only 0.7%, of 24 endings of 6 low-index faces that aren't polar, each in its smallest cell, at chemical potentials midway between those of the film's equilibria with its two neighbouring solids. In rev-vdW-DF2's tests of this slab with Cl, CO and an adatom, a finer k-mesh than the energies' moved an energy of adsorption by up to 0.02 eV (1.5%), a wider cell (where the site was the same) by 0.02 eV (1.3%), and more held layers by 0.03 eV (2.0%), where the percentages are of those energies' mean size. The solid MoSi2 of a cycle's reactions is the usual form, against which this one's static energy is +0.028 eV an atom in rev-vdW-DF2. The film is taken to be this form of the crystal, though it may grow in another, or be amorphous.", "method": "Plane-wave PAW DFT in our DFT code. rev-vdW-DF2 made the structures and vibrations, from starts that learned potentials proposed, and r²SCAN+rVV10, optB88-vdW and RPBE are single points on those structures. optB88-vdW is close kin to rev-vdW-DF2, so their agreement shows little, and RPBE has no dispersion, so it binds large fragments too weakly. A star marks what is adsorbed. Each fragment is alone in its cell on a clean face, where a film that grows is crowded and rough. Energies are electronic, with no zero-point energy unless they say so. The slab is Mo30Si70, with its lowest 45 atoms held, in a cell of 1.78 nm² by 25 Å, with a dipole correction. Its k-mesh is 2×2 shifted for structures and 2×2 shifted for energies, which are extrapolated from a Gaussian smearing of 0.2 eV. Each energy had a search for lower electronic states. rev-vdW-DF2's also tested for a magnet, and the other methods have spin only where it found one. Wavenumbers are with the slab held still, so by the reduced mass the stretch of a bond to one of its atoms is too low, by up to about half where that atom is much the lighter. Reactants and products are each at their lowest found, and apart, from runs that aren't among those timed here. Atoms count as bonded within 1.22 times the sum of their covalent radii plus 0.1 Å, and hollows of different stacking aren't told apart.", "search": "The learned potential PET-MAD began 18 scans and 40 guesses with the bonds half made, and refined the lowest, which it also tried at 24 other places. Another learned potential climbed from 32 copies of the lowest tops. DFT tried 4 of the lowest paths, and a lower one may exist. Moves between sites and conformers are taken to be faster than the step. One calculator jumped between all these structures, which is the likely cause of any warning on its trajectory's energy.", "known_errors": ["Against 15 barriers of small molecules on Ru, Rh, Ir and NiAl, derived from measurements (three are those of functionals that match molecular beams, one of them RPBE), the mean absolute error was 0.41 eV (46% of the mean size) in rev-vdW-DF2, 0.50 (55%) in r²SCAN+rVV10, 0.35 (39%) in optB88-vdW and 0.16 (18%) in RPBE. On average rev-vdW-DF2 put the 7 from the gas 0.56 eV (77%) too low, the 5 splittings on the surface 0.29 eV (31%) too low and the 3 recombinations 0.28 eV (22%) too high. In rev-vdW-DF2, 29 differences between them of over 0.2 eV (0.87 on average) were 58% off, and 86% had the right sign. So rev-vdW-DF2 missed our pass mark (0.2 eV and 25%, with differences under 50% off and 85% right in sign). RPBE met it. Trends between faces are barely tested. No measured case had a halogen, a precursor or a large ligand, or was on Mo or a silicide.", "In all 26 whole reactions that were checked against tabulated enthalpies (of metal halides, carbonyls and RuO₄), all four methods put the way from the gaseous precursor to the film too far uphill, by a mean 1.6 to 1.9 eV a molecule (47% to 57% of the mean size). Their spread doesn't show this error, and how it's shared among the steps is unknown.", "A random 162 steps were searched again on PET-MAD alone, about three times as hard and from another seed. In rev-vdW-DF2 its top was over 0.1 eV lower (about 14% of a typical barrier) in 24, and that much higher in 11. Only 10 of the lower ones were converged saddles that lead to the products, and those were at most 0.5 eV lower.", "As a test of the program alone, VASP made r²SCAN+rVV10 single points on the same structures for 1099 steps of smaller fragments without spin. Its barriers differed from our DFT code's by a mean 0.004 eV (0.6% of their mean size), and by at most 0.03."], "outcome": "The top is a saddle that was converged on DFT's forces, with a negative curvature along its mode. DFT relaxations from its two sides gave the structures before and after it. Those could stop at 0.05 eV/Å, so either may be a shelf and no true minimum.", "top_above_the_reactants_eV": {"rev-vdW-DF2": 1.36, "r²SCAN+rVV10": 1.42, "optB88-vdW": 1.44, "RPBE": 1.47, "range": "0.11 eV, 8% of their mean size (0.08 eV without RPBE)"}, "reaction_energy_eV": {"rev-vdW-DF2": -0.51, "r²SCAN+rVV10": -0.62, "optB88-vdW": -0.48, "RPBE": -0.47, "range": "0.15 eV, 29% of their mean size (0.14 eV without RPBE)", "signs": "agree"}, "rates": {"about": "By transition-state theory, at kT/h over the highest in free energy of the top and the two sides, with no tunnelling, diffusion or count of equivalent paths. Where two fragments meet, a constant is per site, and is to be multiplied by both coverages. The adsorbate's atoms vibrate harmonically on a rigid slab, with imaginary modes and those under 50 cm⁻¹ raised to that, which understates the entropy of what is loosely bound.", "°C": [200, 300, 400], "forward": {"rev-vdW-DF2_zero_point_change_to_the_top_eV": -0.19, "rev-vdW-DF2_prefactor_over_the_top_at_300_°C_per_s": "6.8e+12", "log10_rate_constant_per_s": {"rev-vdW-DF2": [0.3, 2.5, 4.1], "r²SCAN+rVV10": [-0.3, 2.0, 3.7], "optB88-vdW": [-0.5, 1.8, 3.5], "RPBE": [-0.9, 1.6, 3.3], "range": [1.2, 0.9, 0.8], "range_without_RPBE": [0.8, 0.7, 0.6]}}, "backward": {"rev-vdW-DF2_zero_point_change_to_the_top_eV": -0.08, "rev-vdW-DF2_prefactor_over_the_top_at_300_°C_per_s": "2.0e+13", "log10_rate_constant_per_s": {"rev-vdW-DF2": [-5.8, -2.4, 0.0], "r²SCAN+rVV10": [-7.7, -3.9, -1.3], "optB88-vdW": [-6.4, -2.9, -0.4], "RPBE": [-6.6, -3.0, -0.5], "range": [1.9, 1.5, 1.3], "range_without_RPBE": [1.9, 1.5, 1.3]}}}, "in_rev-vdW-DF2": {"apart": {"Mo((CH3)3CN)2*": "Mo to 1 Mo and 3 Si; N to 1 Mo and 1 Si; N to 1 Si", "Mo(CH3C(CH2)(CH3)N)((CH3)3CN)*": "Mo to 2 Mo and 3 Si; C to 1 Si; N to 1 Mo and 1 Si; N to 1 Si", "H*": "H to 1 Mo and 1 Si"}, "along_the_path": {"before": {"eV_against_the_top_on_the_structures_mesh": -1.32, "parting_C11–H12_Å": 1.1, "bonded": "Mo to 2 Mo and 3 Si; N to 1 Mo and 1 Si; N to 1 Si"}, "top": {"eV_against_the_top_on_the_structures_mesh": 0.0, "parting_C11–H12_Å": 1.44, "bonded": "Mo to 1 Mo and 3 Si; C to 1 Si; H to 1 Mo and 1 Si; N to 1 Mo and 1 Si; N to 1 Si"}, "after": {"eV_against_the_top_on_the_structures_mesh": -1.17, "parting_C11–H12_Å": 2.28, "bonded": "Mo to 1 Mo and 3 Si; C to 1 Si; H to 1 Mo; N to 1 Mo and 1 Si; N to 1 Si"}}, "at_the_top": {"bonds_to_the_slab_Å": {"Mo1–Si(s)": [2.39, 2.43, 2.82], "Mo1–Mo(s)": [2.64], "C11–Si(s)": [2.26], "H12–Si(s)": [1.74], "H12–Mo(s)": [2.15], "N15–Si(s)": [1.81], "N15–Mo(s)": [2.26], "N29–Si(s)": [1.73]}, "own_bonds_Å": {"C2–C6": 1.54, "C6–C7": 1.53, "C6–C11": 1.56, "Mo1–N15": 2.19, "C6–N15": 1.52, "C16–C20": 1.54, "C20–C21": 1.53, "C20–C25": 1.53, "Mo1–N29": 1.97, "C20–N29": 1.47}, "bader_charge_e": -1.96, "bader_charges_e": {"Mo1": 0.73, "C2": 0.01, "C6": 0.32, "C7": 0.01, "C11": -0.33, "N15": -1.5, "C16": 0.02, "C20": 0.38, "C21": 0.02, "C25": -0.01, "N29": -1.53}, "work_function_eV": {"clean": 5.08, "with_it": 4.03}, "d_band_centre_of_the_bonded_atoms_when_clean_eV": -0.18, "largest_move_of_a_slab_atom_Å": 0.53, "wavenumbers_cm-1": "1342i 35 46 63 100 127 139 146 167 192 207 214 222 236 254 261 268 272 282 293 342 344 368 389 417 471 502 513 545 643 672 687 746 771 808 842 889 897 898 929 932 975 1005 1008 1010 1038 1072 1112 1149 1179 1196 1206 1214 1297 1331 1340 1344 1361 1369 1398 1411 1416 1418 1424 1426 1429 1439 1441 1444 1456 2889 2903 2917 2926 2931 2935 2948 2977 2982 2987 3001 3002 3004 3006 3008 3008 3012", "structure_Å": "Mo1 0.00 0.00 0.88; C2 3.13 -0.34 2.99; H3 3.64 -1.25 2.62; H4 2.14 -0.63 3.36; H5 3.72 0.06 3.83; C6 3.01 0.72 1.87; C7 2.30 1.94 2.45; H8 2.83 2.30 3.34; H9 2.24 2.77 1.73; H10 1.26 1.69 2.75; C11 4.46 1.12 1.45; H12 4.21 1.73 0.17; H13 5.19 0.38 1.81; H14 4.76 2.10 1.87; N15 2.18 0.10 0.76; C16 -3.32 -0.16 3.27; H17 -3.06 0.91 3.20; H18 -4.19 -0.35 2.63; H19 -3.61 -0.39 4.31; C20 -2.14 -1.04 2.84; C21 -2.52 -2.53 2.90; H22 -1.68 -3.15 2.56; H23 -2.78 -2.81 3.92; H24 -3.38 -2.74 2.24; C25 -0.91 -0.77 3.72; H26 -0.06 -1.39 3.39; H27 -0.64 0.30 3.69; H28 -1.10 -1.03 4.77; N29 -1.75 -0.68 1.47; Mo(s) 1.36 0.94 -1.17; Si(s) -0.14 -1.36 -1.12; Si(s) -2.58 -0.64 -0.04; Si(s) -0.83 2.08 0.03; Si(s) 5.40 0.71 -0.57; Mo(s) 3.88 2.69 -1.73; Si(s) 2.98 -1.36 0.03"}}, "notes": ["Whatever has over nine atoms other than H is in a wider cell than the rest. Each energy is taken against its own cell's clean slab."], "run_times": ["a search for a fragment's poses with the learned potential PET-MAD (129 atoms): 1,147 s on 16 vCPUs (AMD EPYC).", "a search for a step's saddles with the learned potential PET-MAD (129 atoms): 3,106 s on 16 vCPUs (Intel Xeon).", "rev-vdW-DF2 search for a saddle and its ends in our DFT code, with the learned potential PET-MAD choosing the steps, 2 runs (129 atoms): 840 to 1,462 s each on 16 vCPUs (Intel Xeon).", "rev-vdW-DF2 relaxation of a slab in our DFT code (100 atoms): 159 s on 16 vCPUs (Intel Xeon).", "rev-vdW-DF2 single point on a slab in our DFT code, with a search for lower electronic states, 3 runs (100 to 129 atoms): 22 to 197 s each on 16 vCPUs (AMD EPYC, Intel Xeon).", "r²SCAN+rVV10 single point on a slab in our DFT code, with a search for lower electronic states, 2 runs (100 to 129 atoms): 117 to 190 s each on 16 vCPUs (AMD EPYC, Intel Xeon).", "optB88-vdW single point on a slab in our DFT code, with a search for lower electronic states, 2 runs (100 to 129 atoms): 34 to 91 s each on 16 vCPUs (AMD EPYC).", "RPBE single point on a slab in our DFT code, with a search for lower electronic states, 2 runs (100 to 129 atoms): 27 to 36 s each on 16 vCPUs (AMD EPYC).", "searches for saddles and their ends with a learned potential, and not DFT (129 atoms): 33 s on one shared H100.", "rev-vdW-DF2 force constants of an adsorbate by finite differences in our DFT code, 5 runs (129 atoms): 1,014 to 2,085 s each on 16 vCPUs (AMD EPYC, Intel Xeon)."]}